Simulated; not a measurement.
{"formula": "Cs3Tl3CuBr8", "space_group": "C2/m", "property": "relaxed structure and formation energy", "method": {"name": "r²SCAN+rVV10", "program": "our DFT code"}, "notes": ["A learned potential took the relaxation's first steps, and DFT finished it. No distortion of lower symmetry was looked for, except any that an order of spins or orbitals brings, so the crystal may be unstable against one.", "The values with spin–orbit coupling rest on a further run, with no atom moved and the spins started along c. All the others leave it out. In our tests on six compounds, our DFT code and VASP differed by 0.01 eV per atom on average in the coupling's effect on the formation energy.", "The hull is built from a list of measured and predicted phases of these elements, in the same method. Most of those were relaxed by a learned potential and then loosely by DFT, which in a few left the potential's cell as it was.", "In our tests the cohesive energies of 22 transition metals missed by 0.4 eV per atom on average, and a compound carries its elements' errors in proportion.", "Without spin–orbit coupling, which lowers free atoms of Tl, Pb, Bi and Po, the cohesive energy is too high.", "A label such as Cs1 counts that element's sites, in the structure's order.", "The formation energy is relative to bcc Cs, hcp Tl, fcc Cu and solid Br₂.", "Our list of phases has no other structure of this formula, so none was compared.", "r²SCAN binds monovalent Cu in halides too weakly against divalent Cu and the metal, by 0.3 to 0.5 eV for each Cu atom in our tests against measurement. So it makes the real CuCl, CuBr and CuI unstable, and halides with less Cu too stable.", "Its gap is called direct or indirect in the zone of the magnetic cell, which is twice as large as the crystal's primitive cell and folds its bands.", "Without a U, the gap in r²SCAN+rVV10 of a compound with moments on an open d shell can be several times too narrow.", "r²SCAN+rVV10 can choose the wrong magnetic order, or give one to a crystal that really has none."], "caution": "Some of these results are doubtful; see the notes after them.", "values": {"formation_energy_eV_per_atom": -1.203, "energy_above_hull_meV_per_atom": 100, "cohesive_energy_eV_per_atom": 2.9, "band_gap_eV": 0.53, "gap_is_direct": true, "least_direct_gap_eV": 0.53, "density_g_per_cm3": 4.62, "volume_Å3_per_atom": 41.07, "magnetic_order": "antiferromagnetic", "kind_of_order_is_decided_in_this_method": false, "net_moment_μB_per_formula_unit": 0.0, "formation_energy_with_spin_orbit_eV_per_atom": -1.168, "band_gap_with_spin_orbit_eV": 0.5, "dimensions_of_bonding": 3, "is_polar": false, "nearest_neighbours_Å": {"Cu–Br": 2.45, "Tl–Br": 3.25, "Cs–Br": 3.48}, "neighbours": {"Cs1": "6 Br (2 at 3.51 and 4 at 3.64 Å)", "Cs2": "6 Br (2 at 3.48, 2 at 3.54 and 2 at 3.63 Å) [CsBr₆ octahedron, angles 75 to 105°]", "Tl1": "6 Br (2 at 3.26 and 4 at 3.38 Å)", "Tl2": "6 Br (2 at 3.25, 2 at 3.30 and 2 at 3.39 Å) [TlBr₆ octahedron, angles 81 to 99°]", "Cu": "4 Br at 2.45 Å [CuBr₄ square]", "Br1": "2 Tl at 3.25 Å and 2 Cs at 3.54 Å", "Br2": "3 Tl (1 at 3.26 and 2 at 3.30 Å) and 3 Cs (2 at 3.48 and 1 at 3.51 Å)", "Br3": "1 Cu at 2.45 Å, 2 Tl at 3.38 and 3.39 Å and 2 Cs at 3.63 and 3.64 Å"}, "lowest_mixture_of_other_formulas": [{"formula": "TlBr", "space_group": "Pm-3m", "share_of_atoms": 0.4, "formation_energy_eV_per_atom": -0.954, "structure_is_from": "the Materials Project"}, {"formula": "CsCuBr3", "space_group": "I4/mmm", "share_of_atoms": 0.333, "formation_energy_eV_per_atom": -1.117, "structure_is_by_analogy": true}, {"formula": "CsBr", "space_group": "Pm-3m", "share_of_atoms": 0.267, "formation_energy_eV_per_atom": -2.06, "structure_is_from": "the Materials Project"}], "energy_above_that_mixture_meV_per_atom": 100}, "structure": {"cell": {"a": 15.636, "b": 9.873, "c": 9.274, "beta": 120.61}, "sites": [["Cs", "2a", 0, 0, 0], ["Cs", "4f", 0.25, 0.25, 0.5], ["Tl", "2d", 0, 0.5, 0.5], ["Tl", "4e", 0.25, 0.25, 0], ["Cu", "2b", 0, 0.5, 0], ["Br", "4i", 0.2345, 0, 0.7591], ["Br", "4i", 0.2605, 0, 0.2445], ["Br", "8j", 0.0049, 0.3247, 0.8174]], "relaxed_in": "r²SCAN+rVV10", "before_relaxation": {"source": "a calculated one from the Alexandria database", "space_group": "R-3m", "cell": {"a": 9.945, "c": 23.128}, "sites": [["Cs", "9d", 0.5, 0, 0.5], ["Tl", "9e", 0.5, 0, 0], ["Cu", "3b", 0, 0, 0.5], ["Br", "6c", 0, 0, 0.2579], ["Br", "18h", 0.1259, 0.8741, 0.569]]}}, "notes_on_the_results": {"notes": ["The crystal's relaxation began in space group R-3m with 15 atoms in the primitive cell, and didn't keep that symmetry.", "Through its 6 Br, Tl1 shares edges with 4 Tl and 2 Cu. Through its 6 Br, Tl2 shares edges with 4 Tl, and corners with 2 Cu. Through its 4 Br, Cu shares edges with 2 Tl, and corners with 4 Tl. That count leaves out Cs.", "The magnetic order is undecided, since the lowest states are too close to rank with confidence.", "The gap depends on the order: in r²SCAN+rVV10 and on the same k-points, another state, with a net moment of 1.0 μB per formula unit, has a gap that is 0.06 eV narrower.", "Spin–orbit coupling changes the gap by at most a third, and on average narrows the direct gaps by under a third of the least one, so the bands are taken not to be inverted by it. Its band edges weren't searched for again with spin–orbit coupling, so its gap with that may be too wide."], "on_the_method": {"known_error": "On compounds with a large volume per atom in our tests, it missed measured formation enthalpies by 0.06 eV per atom and volumes by 1.7% on average. Its competing phases and elements may have used any of our builds. Put on one zero, their energies agreed within 0.13 meV per atom in nine of ten, but about one magnetic run in fifty ended in another state."}}, "run_times": {"relaxation_and_ground_state": ["The learned potential PET-MAD, first guess at the structure, which DFT may not use (15 atoms): 12 s on 4 vCPUs (AMD EPYC).", "Our DFT code, r²SCAN+rVV10 single point, 3 runs (15 atoms): from 23 s (50 k-points, light settings) to 45 s (16 k-points, spin-polarised) on 4 vCPUs (Intel Xeon), summing to 95 s.", "Our DFT code, r²SCAN+rVV10 single point, 13 runs (spin-polarised): from 5 s (15 atoms, 3×3×3 k-mesh, light settings) to 34 s (30 atoms, 32 k-points, light settings) on 16 vCPUs, summing to 3.1 min.", "Our DFT code, r²SCAN+rVV10 relaxation, 7 runs (spin-polarised): from 20 s (15 atoms, 4×4×4 k-mesh, 5 steps) to 3.4 min (30 atoms, 32 k-points, 14 steps) on 16 vCPUs, summing to 7.5 min.", "Our DFT code, r²SCAN+rVV10 single point with band energies, 3 runs (30 atoms, spin-polarised): from 25 s (15 k-points, bands at 11 k-points) to 2.0 min (32 k-points, bands at 30 k-points) on 16 vCPUs, summing to 3.3 min.", "Our DFT code, r²SCAN+rVV10+SOC single point with band energies (30 atoms, 15 k-points, bands at 11 k-points): 87 s on 16 vCPUs (Intel Xeon).", "Together these used 4.2 vCPU-hours."]}}